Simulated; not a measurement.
{"formula": "Mn2ZrSnO6", "space_group": "R3", "property": "band gap", "method": {"name": "HSE06, without phonons or spin–orbit coupling, but for the values that name the coupling", "program": "dft", "known_error": "In our tests on eight chalcogenides of divalent manganese, HSE06 missed the measured gap by 0.3 eV on average, and was about 1 eV too narrow in the one oxide."}, "notes": ["The least direct gap is taken within one spin.", "HSE06's band edges were sought on its k-mesh, at points where the ground state's bands lie at or near their edges, and where its own levels pointed to a narrower gap. So a place that symmetry doesn't fix is usually taken from those bands, and is only rough.", "Excitations within a partly filled d shell can absorb light far below this gap.", "That is with the moments along c, and is only an estimate, since a magnet's band edges may be other states in the two methods.", "Coordinates of k are in the reciprocal axes of the conventional cell.", "The remaining notes are on the crystal's structure and ground state.", "r²SCAN+U can choose the wrong magnetic order, or give one to a crystal that really has none."], "structure": {"cell": {"a": 5.403, "c": 14.291}, "sites": [["Mn", "3a", 0, 0, 0], ["Mn", "3a", 0, 0, 0.4955], ["Zr", "3a", 0, 0, 0.2169], ["Sn", "3a", 0, 0, 0.7142], ["O", "9b", 0.0467, 0.3502, 0.7842], ["O", "9b", 0.0486, 0.6932, 0.286]], "relaxed_in": "r²SCAN+U (U = 1.7 eV on Mn)", "starting_structure": "a calculated one from the Alexandria database"}, "values": {"band_gap_eV": 3.71, "gap_type": "between opposite spins", "valence_top_at": "near k = (0.02, 0, 0.32)", "conduction_bottom_at": "Γ", "least_direct_gap_eV": 3.83, "least_direct_gap_at": "Γ", "band_gap_with_spin_orbit_eV": 3.71, "sizes_of_the_largest_moments_within_atomic_spheres_μB": {"Mn": 4.19}}, "ground_state": {"method": "r²SCAN+U", "program": "dft", "energy_above_hull_meV_per_atom": 28, "band_gap_eV": 2.79, "band_gap_with_spin_orbit_eV": 2.79, "magnetic_order": "ferrimagnetic"}, "notes_on_the_results": {"notes": ["The valence top is in the spin of the positive moments, and the conduction bottom in the other.", "At their nearest, the two edges' k-points lie 0.14 Å⁻¹ apart.", "Spin–orbit coupling doesn't change the gap in r²SCAN+U on this structure, and so is taken not to change HSE06's.", "The remaining notes are on the crystal's structure and ground state.", "Its opposed Mn moments are equal, as in an antiferromagnet, and it counts as ferrimagnetic only because no symmetry relates their sites."]}, "run_times": {"this_property": ["HSE06 single point with band energies (10 atoms, 4×4×4 k-mesh, bands at 2 k-points, spin-polarised): 35 s on 16 vCPUs (AMD EPYC)."]}}